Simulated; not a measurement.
{"formula": "Ba2TiS4", "space_group": "Pnma", "property": "point defect", "of": {"defect": "S vacancy", "site": ["S", "8d", 0.1672, 0.5096, 0.6503]}, "method": {"name": "HSE06 supercell at one k-point, with the atoms held where r²SCAN+rVV10 left them after a search in PBEsol, and corrected for its size, with a higher spin's energy counted from its closed shell's by a second code", "program": "VASP 6.6.1, with our DFT code for the band gap and the permittivities, our DFT code for the energy of a higher spin against its closed shell, and pydefect 0.10.1 for the correction", "known_error": "Seven anion vacancies' levels were 0.5 eV from measured ones on average. None of those checks against measurement had a state whose energy was counted from its closed shell's by a second code, as one is here."}, "notes": ["The remaining notes are on the crystal's structure and ground state.", "The gap in r²SCAN+rVV10 is typically 20 to 30% too narrow, by our tests."], "caution": "Some of these results are doubtful; see the notes after them.", "structure": {"cell": {"a": 9.083, "b": 6.815, "c": 12.329}, "sites": [["Ba", "4c", 0.0246, 0.25, 0.1734], ["Ba", "4c", 0.367, 0.25, 0.9168], ["Ti", "4c", 0.2721, 0.25, 0.5737], ["S", "4c", 0.0187, 0.25, 0.9067], ["S", "4c", 0.1927, 0.25, 0.4009], ["S", "8d", 0.1672, 0.5096, 0.6503]], "relaxed_in": "r²SCAN+rVV10", "starting_structure": "a measured one from the Crystallography Open Database"}, "values": {"host_band_gap_eV": 2.96, "stable_charges": [2, 1, 0], "further_charges_may_be_stable": true, "transition_levels": [{"charges": "+2/+1", "above_valence_band_eV": null, "below_conduction_band_eV": null}, {"charges": "+1/0", "above_valence_band_eV": 2.56, "below_conduction_band_eV": 0.39}]}, "ground_state": {"method": "r²SCAN+rVV10", "program": "our DFT code", "energy_above_hull_meV_per_atom": 0, "magnetic_order": "none"}, "notes_on_the_results": {"notes": ["From another starting structure this defect rearranged the whole cell, so a lower form exists, its energies are upper limits, and its levels may be wrong.", "Charges from +2 to 0 were calculated, in a supercell of 56 atoms whose images lie 11.4 Å apart. There, at one mean-value k-point, away from Γ, VASP relaxed seven defect structures with PBEsol, and then, with r²SCAN+rVV10, the best at each charge that the defect held. A relaxation stops, often at its first step in the second functional, once it is predicted to gain under 4 meV more in the first or 8 meV in the second, and that gain is counted. One that runs out of steps may have up to 50 meV left. The size correction (after Kumagai and Oba) uses a static permittivity of 12 to 20 by axis. Of the two sites on which it settled, it is on the one that is lowest at a charge of +2, by 0.07 eV in PBEsol. Its other charges were started only there, and on another site its levels may differ.", "VASP then ran HSE06 on three of the defect's structures and on the perfect cell, with the atoms held. Those are the states that were stable in r²SCAN or might become so, and the hybrid hasn't tested any other charge. The valence-band top is the perfect cell's highest level, moved by r²SCAN's step from its k-point to the true top, and the gap of 3.0 eV is HSE06's by our DFT code.", "As the Fermi level rises through the gap, the defect's charge goes from +2 to +1, then 0. (+1/0) lies 2.56 eV above the valence-band top and 0.39 eV below the conduction-band bottom. No negative state was found to be stable in the gap.", "At a charge of +2, its nearest Ti (at first 2.22 Å away) moves about 0.15 Å inwards. At a charge of +1, with one unpaired electron and 86% of the atoms' spin on one Ti, its nearest Ti (at first 2.22 Å away) moves about 0.1 Å outwards. At a charge of 0, with two unpaired electrons and 75% of the atoms' spin on one Ti, its nearest Ti (at first 2.22 Å away) moves about 0.05 Å inwards.", "Where a closed shell's last filled and first empty orbitals lay close in energy and were at least partly localised, our DFT code relaxed it in r²SCAN+rVV10 both without spin and as a triplet. For the charge of 0, where they lay 0.57 eV apart, the triplet was then relaxed in VASP too, and there it lies 0.04 eV higher than the closed shell. So the spin at 0 is unsure in r²SCAN+rVV10. Our DFT code then ran HSE06 on both spins, each held at its own structure in r²SCAN+rVV10. The higher spin's energy is VASP's for the closed shell plus our DFT code's difference, and its atoms' spins are our DFT code's, by Hirshfeld's partition. In HSE06 the triplet at 0 is 0.13 eV lower than the closed shell, and takes its place. That is too near for HSE06 to settle the spin. No state with opposed spins and no net moment was sought.", "It didn't settle on every site, so a lower one may have been missed. No run was made at a negative charge, since the search stops where PBEsol shows no level of the defect's own for more electrons, so such a state isn't ruled out.", "Each charge's spin was chosen at a k-point that splits degenerate levels, and in PBEsol unless another came close there or a triplet was run as above, so a higher one may be the true one.", "HSE06 often makes so wide a gap too narrow, by a few tenths of an eV or, in the widest, by over 2 eV, so levels may lie further from one edge or both than is given, and one just inside the true gap may be missed.", "At some charges this defect may have a lower structure than the one that is described here, on this site or another. So the values that this is likeliest to change aren't given, and the others are for the structures that were found.", "The remaining notes are on the crystal's structure and ground state.", "Learned potentials relaxed some other structures of this formula and put them higher, and DFT didn't calculate them, so one may still be lower."]}, "run_times": {"this_property": ["Our DFT code, r²SCAN single point (28 atoms, 18 k-points): 20 s on 4 vCPUs (AMD EPYC).", "Our DFT code, r²SCAN single point (28 atoms, 48 k-points): 13 s on 16 vCPUs (AMD EPYC).", "Our DFT code, r²SCAN single point with band energies, 2 runs (28 atoms, 18 k-points): 13 s (bands at 19 k-points) and 23 s (bands at 44 k-points) on 16 vCPUs (AMD EPYC).", "Our DFT code, HSE06 single point with band energies (28 atoms, 18 k-points, bands at 1 k-point): 3.7 min on 32 vCPUs (AMD EPYC).", "Our DFT code, r²SCAN single point with band energies (28 atoms, 32 k-points, bands at 4 k-points): 14 s on 16 vCPUs (AMD EPYC).", "Our DFT code, r²SCAN DFPT Γ-point phonons, permittivity and Born charges with their ground state (28 atoms, 24 k-points, further k-points of its own for the field's response): 1.8 min on 16 vCPUs (AMD EPYC).", "pydefect, finite-size charge corrections, 10 runs: 2 to 3 s each on 4 vCPUs, summing to 26 s.", "Our DFT code, r²SCAN+rVV10 relaxation of a supercell's atoms, to compare its spins, 2 runs (55 atoms, 1 k-point): 88 s (3 steps) and 5.2 min (spin-polarised, 5 steps) on 4 vCPUs (Intel Xeon).", "Our DFT code, HSE06 single point of a supercell, to compare its spins, 2 runs (55 atoms, 1 k-point): 3.9 min and 11 min (spin-polarised) on 4 vCPUs (Intel Xeon).", "Its runs, timed or not, include those on the perfect crystal, and the semilocal search for the defect's structures."]}}